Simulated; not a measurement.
{"film": "amorphous Ga₂O₃", "defect": "an oxygen vacancy", "method": "Plane-wave PAW DFT in VASP 6.6.1, with the potentials In_d, Ga_d_GW, Zn, O and H, at 450 eV, in a periodic amorphous cell of about 72 metal atoms, made self-consistent at the one k-point (¼, ¼, ¼). Each run begins with a rough one in PBEsol, which in a charged cell gives a BRMIX warning, as it starts from neutral atoms. Every run is a single point at a structure that r²SCAN relaxed in our DFT code, in a cell that a learned potential had quenched. A defect's structure is a minimum from a search about one site. It needn't be the lowest there, nor its charge the stable one. The cell has one defect for about 100 O, and a uniform background cancels any charge. Its O are matched to the perfect film's by the least movement, which also names any vacant site, and a distance from the defect is from the nearest of that site and its H. r²SCAN and LAK are meta-GGAs, and HSE06 is a screened hybrid. A quadrupole coupling, as NMR sees it, is C_Q = eQV_zz/h, where V_zz is the largest principal value in size of the electric field gradient at the nucleus, with the atoms at rest and no spin. η is that tensor's asymmetry, from 0 to 1, and near 1 the sign of C_Q means little. Q is 2.85783 for ²H, −25.58 for ¹⁷O, 772 for ¹¹⁵In, 107 for ⁷¹Ga and 122 for ⁶⁷Zn, in mb (Pyykkö, Mol. Phys. 116, 1328, 2018), the last good to 8%. The cores are frozen, so their polarisation is left out. The atoms described are any H, any hydroxyl's O, the nearest metal to any H on metal and, where electrons are trapped, the nearby metal or pair of metals whose spheres gain most s electrons in r²SCAN. Beside an H, those must also match the metals that hold the electrons in our DFT code. If that leaves no O or no metal, the most changed one is added, which is that within 4 Å whose 1s level the defect moves most, up or down. In, Ga and Zn count as bonded to O within 2.65, 2.35 and 2.5 Å, and to H within 2.45, 2.2 and 2.25, and H to O within 1.3.", "film's_making": "The film is modelled by 8 cubic, periodic and stoichiometric cells of 180 atoms, with no surface and no hydrogen of their own. A learned potential cooled each from a melt, at 10 K/ps from 1,900 to 700 K, at no pressure. r²SCAN relaxed the cells to zero pressure, though a cube keeps a shear stress of about 1 GPa, and aged them: it put a vacancy (neutral, and +2) or a proton at each O, or a hydride beside each metal atom, relaxed, undid that and relaxed again, and kept any form that was over 0.04 eV lower with no O–O or metal–metal bond. A wider search can still find lower ones. A sputtered or ALD film isn't made so, and its structure may differ.", "known_errors": "Against PySCF's r²SCAN with all electrons in 11 small molecules, the gradients at In, Ga and Zn were on average 10 to 12% too small with the usual potentials, and 2 to 4% with semicore ones, which free the next s and p shells. With either they were about 4% too small at O, and 3% too large at H. In four cells of amorphous InGaZnO₄, semicore potentials raised In's by 10%, Ga's by 9% and Zn's by 4%. No value here is corrected for that. In five defects' cells with the usual potentials, a cutoff of 600 eV or four k-points moved an element's in r²SCAN by under 1% on average. No larger cell was tried, and no second code has repeated a film.", "lab_check": "Against seven measured couplings of Zn, Ga and O in crystalline oxides and hydroxides, r²SCAN's median miss was 20%, which misses our bar of 15%, LAK's 20% and HSE06's 18%. r²SCAN's were 20 to 26% too small at three Ga, 43% at the one Zn, and up to 17% too large at three O. With semicore potentials, which we tried afterwards, its median miss was 18%. We found none at In or H, or in a film.", "series": "Quadrupole couplings: oxygen vacancies in amorphous Ga₂O₃", "cell": {"name": "cell 1, site 80, from a later search", "atoms_with_no_defect": "Ga72 O108", "side_Å": 12.95, "film's_density_g/cm³": 5.26}, "charge": "+2", "metals_about_the_vacant_site_in_the_perfect_film": "Ga3", "atoms_within_4_Å_of_the_defect_or_described_below,_by_their_numbers_in_this_cell,_xyz_in_Å": "the vacant site: 0.00 0.00 0.00; Ga 57: 0.10 0.79 1.75; O 164: -1.65 0.60 1.15; Ga 27: -2.04 0.43 -0.69; O 80: 1.82 0.32 1.29; O 92: -0.86 1.59 -1.57; O 111: 0.40 -1.41 2.36; O 129: 0.62 -1.07 -2.50; O 118: -2.11 -1.24 -1.50; Ga 64: 0.24 2.81 -0.61; O 128: 0.65 -2.80 -0.48; O 162: -0.04 2.65 1.24; Ga 18: 2.85 0.77 -0.15; Ga 69: 0.11 -2.92 1.31; O 151: 2.04 2.38 -0.71; Ga 70: 2.01 -2.07 -1.46; O 167: 3.09 -0.60 -1.33; O 145: -1.63 -3.08 0.81; Ga 33: -1.00 -1.92 -2.88; O 102: -0.25 0.83 3.55; Ga 45: 2.31 -0.97 2.68; O 127: -3.82 0.79 -0.30; Ga 0: -2.73 2.09 1.97; Ga 67: -3.11 -2.47 -0.46", "about_this_form": ["The film doesn't go back once this defect is undone, so its changes include a lasting rearrangement."], "nuclei": [{"nucleus": "¹⁷O of atom 164", "is": "the most changed O within 4 Å", "neighbours_(and_how_many_O_each_metal_has)": "Ga at 1.86 Å (5 O), Ga at 1.88 Å (4 O), Ga at 2.01 Å (4 O)", "from_the_defect_Å": 2.1, "in_the_perfect_film": "Ga at 1.87 Å (4 O), Ga at 1.97 Å (5 O), Ga at 1.99 Å (5 O)", "moved_from_there_Å": 0.39, "in_the_perfect_film_in_r²SCAN": {"C_Q_MHz": -3.08, "η": 0.98}, "C_Q_MHz": {"r²SCAN": 5.21, "LAK": 4.97, "HSE06": 5.33}, "η": {"r²SCAN": 0.44, "LAK": 0.5, "HSE06": 0.41}}, {"nucleus": "⁷¹Ga of atom 57", "is": "the most changed metal within 4 Å", "neighbours": "O at 1.83, 1.85, 1.86, 1.93 and 2.31 Å; nearest metal Ga at 2.94 Å", "from_the_defect_Å": 1.93, "in_the_perfect_film": "O at 1.86, 1.86, 1.95, 1.95 and 1.99 Å; nearest metal Ga at 2.93 Å", "moved_from_there_Å": 0.13, "in_the_perfect_film_in_r²SCAN": {"C_Q_MHz": 21.4, "η": 0.94}, "C_Q_MHz": {"r²SCAN": 19.0, "LAK": 19.2, "HSE06": 19.7}, "η": {"r²SCAN": 0.63, "LAK": 0.63, "HSE06": 0.64}}], "other_atoms_within_4_Å": {"columns": "the atom (and its neighbours), its distance from the defect in Å, C_Q in MHz in the perfect film in r²SCAN, the same here in r²SCAN, LAK and HSE06, and η here in r²SCAN", "rows": ["Ga 27 (4 O, was 5 O) 2.20 -11.9 18.7 18.6 19.2 0.25", "O 80 (Ga3) 2.25 4.41 5.80 5.36 6.05 0.36", "O 92 (Ga3) 2.39 7.26 6.76 6.43 6.90 0.45", "O 111 (Ga4, was Ga3) 2.78 4.28 3.70 3.53 3.81 0.65", "O 129 (Ga3) 2.79 6.02 5.26 4.90 5.43 0.27", "O 118 (Ga3) 2.87 6.70 6.61 6.16 6.82 0.22", "Ga 64 (4 O) 2.88 -12.2 -7.3 -7.2 -7.5 0.56", "O 128 (Ga3) 2.91 5.36 6.16 5.86 6.29 0.21", "O 162 (Ga3) 2.92 5.82 5.70 5.34 5.88 0.62", "Ga 18 (4 O) 2.96 -17.0 19.0 19.0 19.7 0.09", "Ga 69 (4 O) 3.20 16.0 20.7 20.7 21.2 0.43", "O 151 (Ga3) 3.22 6.38 6.21 5.80 6.39 0.34", "Ga 70 (5 O, was 4 O) 3.24 -6.1 -13.0 -13.2 -13.4 0.83", "O 167 (Ga3) 3.42 5.38 6.06 5.66 6.28 0.41", "O 145 (Ga3) 3.57 -4.03 -4.05 -3.86 -4.16 0.82", "Ga 33 (4 O) 3.60 -12.9 11.4 11.3 11.8 0.63", "O 102 (Ga3) 3.66 4.82 4.94 4.70 5.05 0.25", "Ga 45 (5 O) 3.67 -6.7 -10.7 -10.8 -11.2 0.56", "O 127 (Ga3) 3.91 5.86 5.79 5.48 5.90 0.48", "Ga 0 (4 O) 3.96 13.0 17.1 17.3 17.8 0.65", "Ga 67 (5 O) 4.00 7.5 8.5 8.4 8.5 0.71"]}, "run_times": ["r²SCAN ground state, with core levels and field gradients, in VASP, 2 runs (179 to 180 atoms): 492 to 836 s each on 16 vCPUs (AMD EPYC).", "LAK ground state, with core levels and field gradients, in VASP (179 atoms): 1,097 s on 16 vCPUs (AMD EPYC).", "HSE06 ground state, with core levels and field gradients, in VASP (179 atoms): 2,614 s on 16 vCPUs (Intel Xeon)."]}